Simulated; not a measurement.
{"formula": "LiCuVO4", "space_group": "Imma", "property": "surface energy and band edges", "of": {"face": "(0 0 1)", "termination": "half a plane of Li, with 2 O at 0.20 Å beneath it as cut"}, "method": {"name": "r²SCAN on a slab, with HSE06 for the band edges that are marked so", "program": "dft", "known_error": "Magnets with a gap are untested, and on ten faces of other crystals ionisation energies were on average 0.8 eV too low in r²SCAN and 0.4 eV off in HSE06, and up to 1.7 and 1.1 too low."}, "notes": ["The slab was started in the crystal's magnetic order, and no other was tried at the face.", "The moments are sizes, for each element's outermost atoms, however deep those lie. Each is within a sphere whose radius is about 0.4 of its atom's shortest bond, so a change in that bond at the face changes the value by that alone.", "The cut leaves half of one plane on each side, and a face that ends in a whole plane can have very different values.", "The cut breaks 18.5 Li–O (2.08 to 2.20 Å) and 12.4 Cu–O (2.39 Å) bonds per nm², for the two new faces together.", "The slab's atoms weren't shaken in DFT, so any distortion that orders the orbitals at the face may have been missed. In our tests with a U on six faces whose ions have a choice of orbitals, shaking lowered two surface energies, by 12 and 23%.", "The slab is bare and stoichiometric. A learned potential (PET-OMat) chose its cut and starting positions, from which r²SCAN relaxed it, with its middle held. A reconstruction may have been missed.", "The remaining notes are on the crystal's structure and ground state.", "r²SCAN can choose the wrong magnetic order, or give one to a crystal that really has none."], "caution": "The crystal's structure or ground state is in some doubt; see the notes after the results.", "values": {"surface_energy_J_per_m2": 0.47, "ionisation_energy_eV": 6.54, "electron_affinity_eV": 5.46, "ionisation_energy_hse06_eV": 7.79, "electron_affinity_hse06_eV": 4.47, "gap_at_face_eV": 1.08, "tensile_surface_stress_averaged_over_directions_N_per_m": 0.0, "outer_atoms_move_out_from_slab_middle_A": {"Li": -0.26}, "moment_within_spheres_of_topmost_atoms_μB": {"Cu": 0.66}, "their_moment_within_spheres_in_the_crystal_μB": {"Cu": 0.67}}, "structure": {"cell": {"a": 5.638, "b": 5.739, "c": 8.764}, "sites": [["Li", "4c", 0.25, 0.25, 0.25], ["Cu", "4a", 0, 0, 0], ["V", "4e", 0, 0.25, 0.6164], ["O", "8h", 0, 0.0137, 0.7269], ["O", "8i", 0.2366, 0.25, -0.001]], "relaxed_in": "r²SCAN", "starting_structure": "a measured one from the Crystallography Open Database", "slab": {"atoms": 140, "thickness_A": 21.9, "surface_cell": {"a": 5.64, "b": 11.48, "gamma": 90.0}}}, "ground_state": {"method": "r²SCAN", "program": "dft", "energy_above_hull_meV_per_atom": 5, "magnetic_order": "antiferromagnetic"}, "notes_on_the_results": {"notes": ["The remaining notes are on the crystal's structure and ground state.", "Learned potentials relaxed some other structures of this formula and put them higher, and DFT didn't calculate them, so one may still be lower.", "Without a U, the gap in r²SCAN of a compound with moments on an open d shell can be several times too narrow."]}, "run_times": {"this_property": ["The learned potential PET-OMat, first guess at the structure, which DFT may not use (28 atoms): 11 s on 4 vCPUs (Intel Xeon).", "The learned potential PET-OMat, screening and relaxations of candidate slabs, 7 runs: from 8 s (at most 96 atoms) to 8.1 min (at most 200 atoms, 6 faces) on 16 vCPUs, summing to 26 min.", "r²SCAN relaxation in a fixed cell, 6 runs (spin-polarised, cell with vacuum): from 84 s (84 atoms, 6 k-points, 6 steps) to 18 min (252 atoms, 4 k-points, 6 steps) on 16 vCPUs, summing to 51 min.", "r²SCAN single point (84 atoms, 8 k-points, spin-polarised, cell with vacuum): 5 s on one H100 GPU.", "r²SCAN single point, 2 runs (28 atoms, spin-polarised): 89 s (48 k-points) and 2.9 min (126 k-points) on 4 vCPUs (Intel Xeon).", "r²SCAN single point, 12 runs (spin-polarised): from 9 s (28 atoms, 40 k-points) to 32 min (224 atoms, 9 k-points, cell with vacuum) on 16 vCPUs, summing to 78 min.", "r²SCAN single point (252 atoms, 9 k-points, spin-polarised, cell with vacuum): 16 min on 32 vCPUs (Intel Xeon).", "r²SCAN single point with band energies, 2 runs (spin-polarised, cell with vacuum): 11 min (140 atoms, 8 k-points, bands at 22 k-points) and 42 min (224 atoms, 9 k-points, bands at 14 k-points) on 16 vCPUs (Intel Xeon).", "r²SCAN single point with band energies (28 atoms, 24 k-points, bands at 1 k-point, spin-polarised): 52 s on 4 vCPUs (Intel Xeon).", "r²SCAN single point with band energies (252 atoms, 9 k-points, bands at 14 k-points, spin-polarised, cell with vacuum): 23 min on 32 vCPUs (Intel Xeon).", "HSE06 single point with band energies (28 atoms, 24 k-points, bands at 1 k-point, spin-polarised): 62 s on 16 vCPUs (Intel Xeon).", "HSE06 single point, 2 runs (spin-polarised, cell with vacuum): 5.5 min (84 atoms, 6 k-points) and 39 min (140 atoms, 4 k-points) on 16 vCPUs.", "HSE06 single point, out of memory (168 atoms, 4 k-points, spin-polarised, cell with vacuum): 2.1 min on 16 vCPUs (Intel Xeon).", "Together these used 90 vCPU-hours and 5 s of an H100.", "These runs were for 4 cuts of its faces together."]}}